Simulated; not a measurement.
{"capacitor": "A film of tetragonal (P4₂/nmc) ZrO₂ (100), 8 cation planes thick, at the polar bulk's lattice, between Pt(110) electrodes", "model": "It's a periodic stack at 0 K, which starts as one domain with abrupt, coherent interfaces, though the search may move their outermost anions. One slab of the electrode joins the film's top to the next image's bottom, which shorts the capacitor. The cell's area is 80.0 Å², each plane has 6 of the film's cations, and the electrodes are strained onto it. Below, the bulk is a crystal that is held at the film's lattice in the plane, and relaxed across it. Unless a change is named, the film starts stoichiometric, with each face ending in half of a plane of O, one for each outermost cation. The face's indices are those of the fluorite's cube, and the fourfold axis lies in the plane, along the polar bulk's long axis. Polarisation is counted from the cubic fluorite's, with every O kept between its two planes of cations.", "method": "Plane-wave PAW DFT in VASP 6.6.1 at 520 eV, with 2 irreducible k-points, Gaussian smearing of 0.15 eV and no spin. For each face the learned potential PET-MAD proposed structures, from a basin-hopping search of the registry and the outermost atoms' places, at one orientation of the electrode. Where it found several low ones, they were ranked by three DFT steps each, in a film of 6 cation planes whose middle was held as in the bulk. The whole stack's atoms and its third cell vector were then relaxed in r²SCAN+rVV10, with PET-MAD proposing the steps. Every other method is a single point on that structure. A barrier is the distance from the Fermi level to the film's band edge, extrapolated to its outermost cations along the straight line of the electrostatic potential at its middle's atoms, whose slope is the field. In a polar (001) fluorite that line is fitted with a tail from each face, which falls to 31% a plane, so its field is the one that the middle would have without the faces' distortions. r²SCAN+rVV10's edges are those of a crystal that repeats the film's middle, on a Γ-centred mesh and without spin–orbit coupling. Each other method's edges are those, moved by its difference from r²SCAN+rVV10 in the bulk. r²SCAN+rVV10, PBEsol, LDA and RPBE, whose gaps are too small, are each self-consistent in the whole stack, as is TASK, whose gap is wider. The values with HSE06's edges keep r²SCAN+rVV10's potential and Fermi level in the stack. The polarisation is the Berry phase of the crystal that repeats the middle, and the displacement field adds the electrons' response to the film's field, by PBEsol's optical permittivity. A layer's offset is null where it lacks a fifth or more of the bulk's anions. A contact is a pair within 1.2 times the sum of its covalent radii, and isn't a bond where anions lie between two metals.", "known_errors": "These ideal interfaces miss our marks against measured ones, which are rough, oxidised and full of defects. Our 52 barriers with HSE06's edges are a mean of 0.6 eV (28%) off, counting three that we couldn't calculate as wholly wrong, and their changes between electrodes 0.47 eV (94%), with 71% of signs right. In GaN the Fermi level always came out too near the valence band, by up to 1.2 eV. In our own tests, HSE06 in the whole stack differed from its edges alone by a mean of 0.15 eV, and by up to 0.7 (25%). An electrode twice as thick moved two stacks' barriers by up to 0.07 eV (3%), and Quantum ESPRESSO matched VASP's PBEsol barriers to a mean of 0.01 eV (under 1%). These energies have no measured values to be checked against. Faces of nearly the same energy can have very different barriers, and the search can miss a lower one. Between HfO₂, Hf₀.₅Zr₀.₅O₂ and ZrO₂ on one electrode, beyond the usual shift between those films, 30% of the barriers differed by over 0.25 eV (14% of their mean), and the worst by 2.5 eV, which can reverse the change on switching. So such a difference may come from the face that was found, and not from the film or electrode.", "numerical_checks": "The relaxation took 7 DFT points, and left a largest force of 0.015 eV/Å. A single point with spin ended with no moment over 0.05 µB. A finer k-mesh moves PBEsol's barriers by up to 0.009 eV (0.2% of its gap), and the voltage across the film from 0.037 to 0.032 V (by 15%).", "doubts": ["The electrode is strained by up to 5.3%.", "Some of these results are doubtful; see the notes after them."], "the_film's_bulk": {"lattice": "held at the film's in the plane", "atoms_in_its_cell": 12, "that_cell's_r²SCAN+rVV10_edges_A": [5.269, 5.059, 5.077], "angles_deg": [90.0, 90.0, 90.0], "gaps_eV": {"r²SCAN+rVV10": 4.65, "PBEsol": 4.06, "LDA": 4.02, "RPBE": 4.16, "TASK": 5.35, "HSE06": 5.77}, "the_polar_phase's_r²SCAN+rVV10_polarisation_across_the_film_uC_per_cm2": 54.3, "its_PBEsol_optical_permittivity": 5.43}, "the_electrodes": {"crystal": "fcc Pt", "face": "Pt(110)", "r²SCAN+rVV10_bulk_a_b_c_A": [3.935, 3.935, 3.935], "principal_strains_to_fit_the_film_percent": [-3.6, -5.3], "atomic_planes": 7, "atoms_in_its_first_plane": {"Pt": 8}}, "against_the_polar_film": {"about": "Both capacitors have the same atoms and the polar bulk's lattice in the plane, and each has its own lowest interfaces.", "this_film": "It stays tetragonal.", "the_polar_film": "It stays polar, with 115% of the bulk's polarisation across its middle.", "energy_over_the_polar_capacitor_meV_per_formula_unit": {"r²SCAN+rVV10": 35.0, "PBEsol": 35.0, "LDA": 36.0, "RPBE": 22.0, "the_methods_agree_in_sign": "yes", "PBEsol_on_a_finer_k-mesh": 37.0}, "the_same_for_the_bulk_crystals_in_that_plane_meV_per_formula_unit": {"r²SCAN+rVV10": 33.0, "PBEsol": 36.0, "LDA": 33.0, "RPBE": 43.0}, "what_the_two_interfaces_and_the_field_add_to_that_difference_J_per_m2": {"r²SCAN+rVV10": 0.02, "PBEsol": -0.01, "LDA": 0.03, "RPBE": -0.19}}, "the_film": {"outcome": "It stays tetragonal.", "between_the_outermost_cation_planes_A": 17.74, "barriers_at_the_bottom_and_top_eV": {"HSE06's edges on r²SCAN+rVV10's line-up": {"for_electrons": [2.32, 2.37], "for_holes": [3.4, 3.34]}, "r²SCAN+rVV10": {"for_electrons": [1.9, 1.95], "for_holes": [2.7, 2.65]}, "PBEsol": {"for_electrons": [1.63, 1.66], "for_holes": [2.38, 2.34]}, "LDA": {"for_electrons": [1.58, 1.62], "for_holes": [2.39, 2.35]}, "RPBE": {"for_electrons": [1.67, 1.71], "for_holes": [2.43, 2.39]}, "TASK": {"for_electrons": [2.26, 2.32], "for_holes": [3.04, 2.97]}, "PBEsol_on_a_finer_k-mesh": {"for_electrons": [1.63, 1.67], "for_holes": [2.37, 2.34]}}, "upward_field_in_the_film_MV_per_cm": {"r²SCAN+rVV10": 0.3, "PBEsol": 0.2, "LDA": 0.2, "RPBE": 0.2, "TASK": 0.4}, "r²SCAN+rVV10_in_the_middle": {"upward_polarisation_of_its_structure_at_no_field_uC_per_cm2": -0.6, "upward_displacement_field_uC_per_cm2": -0.4, "strain_across_the_film_percent": 0.1}, "r²SCAN+rVV10_cation_planes_from_the_bottom": {"height_A": [0.0, 2.48, 5.06, 7.59, 10.13, 12.67, 15.26, 17.74], "cations'_offset_above_their_layer's_anions_A": [null, -0.02, 0.0, 0.0, 0.0, -0.01, 0.02, null], "that_offset_in_the_bulk_A": [0.0, 0.0, 0.0, 0.0, 0.0, 0.0, 0.0, 0.0], "states_at_the_Fermi_level_per_eV_and_cation": [0.03, 0.0021, 0.00017, 1.8e-05, 2.1e-05, 0.00021, 0.0023, 0.041], "cations'_mean_Bader_charge_e": [2.56, 2.68, 2.68, 2.68, 2.68, 2.68, 2.68, 2.56]}, "r²SCAN+rVV10_interfaces": {"bottom": {"outermost_cations_to_the_electrode's_first_plane_A": 2.61, "outermost_non-metals'_heights_beyond_those_cations_A": {"O": [0.97, 1.01, 1.02, 1.03, 1.13, 1.14]}, "contacts_from_the_film_to_the_electrode": [{"pair": "O–Pt", "per_nm2": 7.5, "shortest_and_mean_A": [2.03, 2.06]}, {"pair": "Zr–Pt", "per_nm2": 20.0, "shortest_and_mean_A": [2.79, 3.22]}], "how_its_atoms_are_counted": "Some like atoms of neighbouring planes overlap in height. ", "Bader_charge_of_the_electrode's_nearer_half_e_per_nm2": -0.53, "outermost_non-metals'_mean_Bader_charges_e": {"O": -1.15}, "search": "PET-MAD relaxed 192 structures, and DFT tried 4. In J/m² over the chosen one they had 0.00, 0.26, 0.13, 0.22 in r²SCAN+rVV10, roughly, and 0.00, 0.09, 0.14, 0.17 on PET-MAD."}, "top": {"outermost_cations_to_the_electrode's_first_plane_A": 2.66, "that_plane's_buckling_A": 0.8, "outermost_non-metals'_heights_beyond_those_cations_A": {"O": [0.93, 0.99, 1.01, 1.02, 1.05, 1.06]}, "contacts_from_the_film_to_the_electrode": [{"pair": "O–Pt", "per_nm2": 7.5, "shortest_and_mean_A": [2.03, 2.06]}, {"pair": "Zr–Pt", "per_nm2": 15.0, "shortest_and_mean_A": [2.77, 3.13]}], "Bader_charge_of_the_electrode's_nearer_half_e_per_nm2": -0.37, "outermost_non-metals'_mean_Bader_charges_e": {"O": -1.16}, "search": "PET-MAD relaxed 192 structures, and DFT tried 4. In J/m² over the chosen one they had 0.00, 0.06, 0.13, 0.12 in r²SCAN+rVV10, roughly, and 0.00, 0.06, 0.08, 0.08 on PET-MAD."}}, "r²SCAN+rVV10_structure": {"formula": "O96Zr48Pt56", "cell_A": [[5.269, 0.0, 0.0], [0.0, 15.177, 0.0], [2.668, 3.716, 32.082]], "only_these_atoms_are_printed": "those from 0.7 Å inside the outermost cations' planes to 3.7 Å outside", "atoms_x_y_z_A": "Pt 1.29 6.03 -3.15; Pt 3.92 6.11 -3.08; Pt 3.89 14.26 -3.04; Pt 1.26 14.19 -3.00; Pt 1.28 10.19 -2.78; Pt 3.91 10.16 -2.78; Pt 2.56 1.30 -2.41; Pt 5.20 1.30 -2.32; Pt 1.23 3.56 -2.27; Pt 3.89 3.62 -2.26; O 3.94 6.84 -1.14; O 1.32 6.27 -1.13; O 1.30 13.46 -1.03; O 3.92 14.05 -1.02; O 1.42 9.15 -1.01; O 3.79 11.15 -0.97; Zr 5.00 5.40 -0.18; Zr 0.27 14.89 -0.04; Zr 2.35 7.55 0.02; Zr 5.25 10.14 0.03; Zr 2.77 2.58 0.08; Zr 2.91 12.72 0.09; Zr 4.91 7.44 17.70; Zr 0.06 2.62 17.71; Zr 2.97 0.02 17.74; Zr 2.28 5.28 17.74; Zr 2.70 10.10 17.74; Zr 0.33 12.72 17.80; O 3.81 1.67 18.67; O 1.18 11.05 18.72; O 3.98 5.90 18.75; O 1.32 6.80 18.76; O 1.37 3.76 18.79; O 4.02 8.94 18.79; Pt 1.31 14.17 19.95; Pt 3.95 13.86 19.96; Pt 1.28 2.36 20.35; Pt 3.92 10.32 20.36; Pt 3.92 2.57 20.50; Pt 1.28 10.17 20.54; Pt 1.32 6.35 20.75; Pt 3.95 6.27 20.76"}}, "notes_on_the_results": {"doubts": ["In this stack, the bottom electrode's planes 1, 2 and 3, counted from the film, rearranged, with atoms up to 1.0 Å (rms) from its crystal's sites.", "In the capacitor that it's compared with, the top electrode's plane 1, counted from the film, rearranged, with atoms 0.4 Å (rms) from its crystal's sites."]}, "run_times": ["r²SCAN+rVV10 relaxation of the film's bulk crystal in VASP, 2 runs (12 atoms): 286 to 608 s each on 32 vCPUs (AMD EPYC).", "r²SCAN+rVV10, PBEsol, LDA, RPBE, TASK band edges of the film's bulk crystal in VASP, 2 runs (12 atoms): 91 to 92 s each on 32 vCPUs (AMD EPYC).", "HSE06 band edges of the film's bulk crystal in VASP, 2 runs (12 atoms): 2,387 to 3,294 s each on 32 vCPUs (AMD EPYC).", "r²SCAN+rVV10 Berry phases and PBEsol optical permittivity of the film's bulk crystal in VASP (12 atoms): 736 s on 32 vCPUs (AMD EPYC).", "r²SCAN+rVV10 relaxation of an electrode's bulk crystal in VASP (4 atoms): 309 s on 16 vCPUs (AMD EPYC).", "search for an interface's structure with the learned potential PET-MAD, 4 runs (128 atoms): 667 to 1,025 s each on 32 vCPUs (AMD EPYC, Intel Xeon).", "first relaxation of a capacitor with the learned potential PET-MAD, 16 runs (164 to 200 atoms): 14 to 29 s each on 8 vCPUs (AMD EPYC, Intel Xeon).", "r²SCAN+rVV10 relaxation of a capacitor in VASP, with steps from PET-MAD, 16 runs (164 to 200 atoms): 1,647 to 6,247 s each on 32 vCPUs (AMD EPYC, Intel Xeon).", "r²SCAN+rVV10 single point of a capacitor in VASP, with Bader charges by critic2, 2 runs (200 atoms): 2,285 to 3,838 s each on 32 vCPUs (AMD EPYC).", "PBEsol, LDA, RPBE single points of a capacitor in VASP, 2 runs (200 atoms): 1,634 to 1,941 s each on 32 vCPUs (Intel Xeon).", "PBEsol single point of a capacitor in VASP, 2 runs (200 atoms): 1,713 to 1,873 s each on 32 vCPUs (AMD EPYC, Intel Xeon).", "r²SCAN+rVV10 single point of a capacitor with spin in VASP, 2 runs (200 atoms): 3,306 to 5,137 s each on 32 vCPUs (AMD EPYC).", "TASK single point of a capacitor in VASP, 2 runs (200 atoms): 1,559 to 1,879 s each on 32 vCPUs (AMD EPYC).", "r²SCAN+rVV10 band edges and Berry phase of a crystal that repeats the film's middle in VASP, 2 runs (12 atoms): 104 to 122 s each on 32 vCPUs (AMD EPYC, Intel Xeon)."]}